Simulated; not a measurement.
{"material": "amorphous Hf₀.₉Ti₀.₁O₂ on SiGe₃", "family": "amorphous insulators on silicon, germanium and other cubic channels", "design": {"channel": "SiGe3", "host": "Hf", "guest": "Ti", "share": 0.1, "nitrogen": 0}, "what": "one periodic stack of amorphous Hf₀.₉Ti₀.₁O₂ and SiGe₃(001), with two interfaces", "formula": "Hf36Ti4Ge64O96Si24", "method": "A stack is periodic, with two abrupt interfaces on SiGe₃(001), and has no native oxide, interlayer, hydrogen or fixed charge. The insulator has just enough extra anions to take the electrons of the faces' cut bonds. The channel is an unstrained, ordered cell of eight atoms, and not a random alloy. The insulator was melted and quenched between the faces by the learned potential PET-MAD, with every mass set to 25 u, under restraints that keep the channel whole, its back bonds free of anions, the anions apart and the film unpolarised. Then r²SCAN relaxed it for up to about eight steps at one k-point, with the channel's inner planes held, and lined up the two sides by the potentials at their atoms. The insulator's edges are medians over 6 cells of the glass alone, which PET-MAD quenched and r²SCAN relaxed. They are from PBE0 with 1/ε∞ of exact exchange, in one snapshot of PET-MAD's zero-point and 300 K vibrations. The channel's edges are HSE06's at r²SCAN's lattice, with the valence edge raised as spin–orbit coupling raises r²SCAN's. The code is our DFT code, but for the channel's lattice and spin–orbit shift and the glass's ε∞, which are VASP's.", "check_against_measurements": {"summary": "This method failed its check, against internal photoemission from one group on 12 channels and photoemission from seven groups on silicon. Between channels, a change in the insulator's conduction edge over the channel's valence edge was 0.68 eV off (root mean square), where 0.5 was allowed and predicting no change gives 0.70. A change of insulator was 0.69 eV off for electrons, against 0.64, and 0.87 for holes, against 0.92. Without silica, both were about twice as far off as predicting no change. Against internal photoemission, the conduction edges of insulators other than silica lay 0.5 eV too low on silicon, on average, and 0.5 eV too high on germanium. Barriers for holes were 0.7 eV too high on average, and Al₂O₃'s and HfO₂'s on silicon 0.9 to 2.3 eV too high. Nine of the alloy channels weren't compared, SiGe among them. The channel's gap, which the barrier for electrons subtracts, is unchecked, as are the density, the permittivity and the bonds.", "properties": {}}, "caveats": ["The potential feels no long-range field, and it sets where the ions near the interface end up, and so the interface's dipole. Melting eight pairs again in r²SCAN moved their mean barriers by up to 0.7 eV, and the standard errors leave that out.", "A stack has a gap if r²SCAN gives it over 0.3 eV at its one k-point. The others are averaged in, and the mean is unsound if they are the majority.", "By our own rule, a cell is partly crystallised if its cations' strongest Bragg peak is over half a perfect crystal's. Glassy ones have 0.15 to 0.4 of it, and some lie between.", "The hybrid's gaps of these glasses can miss those of real films by about 2 eV either way. Silica's is 9.9 eV against a measured 8.9 (Afanas'ev and Stesmans, 2000)."], "this_stack": {"electron_barrier_ev": 1.98, "hole_barrier_ev": 3.023, "r2scan_gap_at_one_k_point_ev": 1.04}, "mean_of_all_stacks": {"electron_barrier_ev": 2.162, "hole_barrier_ev": 2.843, "percent_with_a_gap": 100.0}, "partly_crystallised": false, "strongest_bragg_peak_of_the_cations": 0.341, "mean_atom_of_the_channel_faces": {"bonds_to_insulator_anions": 2.062, "bonds_to_insulator_cations": 0.0, "bonds_along_the_face": 0.0, "share_with_under_four_bonds": 0.0}, "largest_force_left_ev_angstrom": 0.119, "quench_ps": 13.8, "structure_from_learned_potential": {"lattice_angstrom": [[11.229, 0.0, 0.0], [0.0, 11.229, 0.0], [0.0, 0.0, 31.436]], "sites_fractional": [["Ge", 0.99, 0.9821, 0.448], ["Ge", 0.2731, 0.273, 0.4489], ["Ge", 0.9938, 0.4951, 0.4464], ["Ge", 0.2766, 0.7625, 0.4462], ["Ge", 0.4781, 0.9803, 0.4455], ["Ge", 0.767, 0.2648, 0.4511], ["Ge", 0.4862, 0.4717, 0.4372], ["Ge", 0.7695, 0.7848, 0.4466], ["Ge", 0.3677, 0.1233, 0.4022], ["Ge", 0.3787, 0.6252, 0.3985], ["Ge", 0.8742, 0.1211, 0.4044], ["Ge", 0.8699, 0.6292, 0.4034], ["Si", 0.1339, 0.3815, 0.4031], ["Si", 0.1311, 0.8743, 0.4034], ["Si", 0.6318, 0.3639, 0.3992], ["Si", 0.6279, 0.8845, 0.401], ["Si", 0.2465, 0.9987, 0.3581], ["Si", 0.2498, 0.5017, 0.3572], ["Si", 0.7503, 0.0041, 0.3577], ["Si", 0.7493, 0.4992, 0.3584], ["Ge", 0.0032, 0.2526, 0.3604], ["Ge", 0.0028, 0.7511, 0.3591], ["Ge", 0.5001, 0.2441, 0.3574], ["Ge", 0.5071, 0.7541, 0.3573], ["Ge", 0.1264, 0.1236, 0.3126], ["Ge", 0.3736, 0.3764, 0.3126], ["Ge", 0.1264, 0.6236, 0.3126], ["Ge", 0.3736, 0.8764, 0.3126], ["Ge", 0.6264, 0.1236, 0.3126], ["Ge", 0.8736, 0.3764, 0.3126], ["Ge", 0.6264, 0.6236, 0.3126], ["Ge", 0.8736, 0.8764, 0.3126], ["Ge", 0.0014, 0.9986, 0.2669], ["Ge", 0.2486, 0.2514, 0.2669], ["Ge", 0.0014, 0.4986, 0.2669], ["Ge", 0.2486, 0.7514, 0.2669], ["Ge", 0.5014, 0.9986, 0.2669], ["Ge", 0.7486, 0.2514, 0.2669], ["Ge", 0.5014, 0.4986, 0.2669], ["Ge", 0.7486, 0.7514, 0.2669], ["Ge", 0.3736, 0.1236, 0.2223], ["Ge", 0.3736, 0.6236, 0.2223], ["Ge", 0.8736, 0.1236, 0.2223], ["Ge", 0.8736, 0.6236, 0.2223], ["Si", 0.1264, 0.3764, 0.2223], ["Si", 0.1264, 0.8764, 0.2223], ["Si", 0.6264, 0.3764, 0.2223], ["Si", 0.6264, 0.8764, 0.2223], ["Si", 0.2486, 0.9986, 0.1786], ["Si", 0.2486, 0.4986, 0.1786], ["Si", 0.7486, 0.9986, 0.1786], ["Si", 0.7486, 0.4986, 0.1786], ["Ge", 0.0014, 0.2514, 0.1786], ["Ge", 0.0014, 0.7514, 0.1786], ["Ge", 0.5014, 0.2514, 0.1786], ["Ge", 0.5014, 0.7514, 0.1786], ["Ge", 0.1264, 0.1236, 0.134], ["Ge", 0.3736, 0.3764, 0.134], ["Ge", 0.1264, 0.6236, 0.134], ["Ge", 0.3736, 0.8764, 0.134], ["Ge", 0.6264, 0.1236, 0.134], ["Ge", 0.8736, 0.3764, 0.134], ["Ge", 0.6264, 0.6236, 0.134], ["Ge", 0.8736, 0.8764, 0.134], ["Ge", 0.0013, 0.9951, 0.0884], ["Ge", 0.2557, 0.2463, 0.09], ["Ge", 0.0007, 0.4975, 0.0888], ["Ge", 0.2546, 0.7483, 0.09], ["Ge", 0.5061, 0.998, 0.0875], ["Ge", 0.7499, 0.2539, 0.086], ["Ge", 0.5112, 0.4964, 0.0857], ["Ge", 0.7528, 0.7498, 0.0863], ["Ge", 0.378, 0.1243, 0.0442], ["Ge", 0.3899, 0.6352, 0.0448], ["Ge", 0.8734, 0.1187, 0.0438], ["Ge", 0.8771, 0.6192, 0.0421], ["Si", 0.1334, 0.3733, 0.0494], ["Si", 0.1362, 0.8751, 0.0473], ["Si", 0.6392, 0.3827, 0.0367], ["Si", 0.6435, 0.8877, 0.0423], ["Si", 0.2543, 0.9951, 0.0039], ["Si", 0.2459, 0.5132, 0.013], ["Si", 0.7343, 0.0312, 0.9946], ["Si", 0.7702, 0.5049, 0.9904], ["Ge", 0.0351, 0.22, 0.008], ["Ge", 0.0276, 0.7352, 0.0025], ["Ge", 0.5153, 0.2357, 0.998], ["Ge", 0.4946, 0.793, 0.9995], ["O", 0.2765, 0.5326, 0.8823], ["Hf", 0.1843, 0.928, 0.6068], ["O", 0.0211, 0.2823, 0.5491], ["Hf", 0.6633, 0.7009, 0.9156], ["O", 0.3877, 0.9096, 0.9897], ["O", 0.044, 0.0485, 0.4936], ["O", 0.8857, 0.875, 0.4666], ["Hf", 0.0981, 0.3795, 0.5997], ["Hf", 0.0354, 0.2387, 0.816], ["Hf", 0.2979, 0.3687, 0.9157], ["O", 0.883, 0.6024, 0.6679], ["O", 0.6614, 0.0718, 0.8669], ["O", 0.3944, 0.7723, 0.7582], ["Hf", 0.4469, 0.0257, 0.5491], ["O", 0.8936, 0.72, 0.599], ["Hf", 0.9412, 0.3442, 0.9102], ["Hf", 0.621, 0.6246, 0.5248], ["Ti", 0.6954, 0.6466, 0.7873], ["O", 0.2157, 0.9697, 0.8784], ["O", 0.7449, 0.3504, 0.7212], ["O", 0.7505, 0.9066, 0.7552], ["Hf", 0.9259, 0.9097, 0.7715], ["O", 0.8717, 0.245, 0.796], ["O", 0.3652, 0.6394, 0.6148], ["Hf", 0.3622, 0.5853, 0.7553], ["Hf", 0.8325, 0.075, 0.8918], ["O", 0.2382, 0.2072, 0.9119], ["O", 0.9968, 0.4827, 0.7312], ["O", 0.0136, 0.8051, 0.8127], ["O", 0.8886, 0.3729, 0.4565], ["Ti", 0.4997, 0.7379, 0.6031], ["O", 0.4654, 0.1529, 0.5898], ["O", 0.0038, 0.0527, 0.7521], ["O", 0.4765, 0.5231, 0.7077], ["Hf", 0.9727, 0.8053, 0.8768], ["O", 0.4877, 0.9681, 0.8008], ["O", 0.1425, 0.1057, 0.9952], ["O", 0.4341, 0.0404, 0.891], ["O", 0.2741, 0.4268, 0.73], ["O", 0.998, 0.3247, 0.6665], ["O", 0.6406, 0.7951, 0.8209], ["O", 0.9975, 0.5136, 0.5019], ["Ti", 0.1349, 0.3521, 0.7025], ["Hf", 0.3087, 0.2973, 0.7843], ["O", 0.9816, 0.9628, 0.9061], ["O", 0.0689, 0.6488, 0.8748], ["Hf", 0.5334, 0.4682, 0.8378], ["Hf", 0.1269, 0.133, 0.5397], ["O", 0.7555, 0.514, 0.5445], ["Hf", 0.1719, 0.0892, 0.7366], ["O", 0.1974, 0.3337, 0.8337], ["O", 0.5252, 0.1939, 0.6777], ["O", 0.6019, 0.5837, 0.8786], ["O", 0.5298, 0.8006, 0.9412], ["O", 0.2341, 0.9292, 0.7327], ["Hf", 0.8858, 0.3907, 0.5273], ["O", 0.6914, 0.6097, 0.9681], ["O", 0.2178, 0.2413, 0.5991], ["O", 0.8107, 0.7608, 0.8908], ["O", 0.5051, 0.6274, 0.8], ["O", 0.4476, 0.3726, 0.8824], ["Hf", 0.1402, 0.5029, 0.8438], ["Hf", 0.6525, 0.8333, 0.7012], ["Hf", 0.0092, 0.6388, 0.7624], ["O", 0.3057, 0.4635, 0.9697], ["O", 0.7087, 0.4501, 0.65], ["O", 0.5708, 0.5223, 0.4798], ["O", 0.3825, 0.4514, 0.8016], ["O", 0.5334, 0.3064, 0.75], ["O", 0.4193, 0.3697, 0.6472], ["O", 0.4687, 0.2543, 0.945], ["O", 0.7624, 0.2667, 0.5072], ["O", 0.2057, 0.7837, 0.5725], ["O", 0.8497, 0.9727, 0.8316], ["O", 0.0015, 0.17, 0.8743], ["Hf", 0.1203, 0.0823, 0.9211], ["O", 0.0972, 0.8448, 0.6531], ["O", 0.2173, 0.9571, 0.9541], ["Hf", 0.2722, 0.6428, 0.5489], ["O", 0.1719, 0.5931, 0.7885], ["O", 0.3166, 0.9897, 0.6497], ["O", 0.8562, 0.6399, 0.7926], ["O", 0.6805, 0.4834, 0.796], ["O", 0.4973, 0.8842, 0.581], ["Hf", 0.1635, 0.6165, 0.9292], ["O", 0.0622, 0.0348, 0.588], ["Hf", 0.5237, 0.199, 0.8824], ["O", 0.8585, 0.4425, 0.9566], ["Hf", 0.3524, 0.8503, 0.697], ["O", 0.3827, 0.3794, 0.4638], ["O", 0.973, 0.7792, 0.7271], ["O", 0.6614, 0.1236, 0.7733], ["Ti", 0.4721, 0.7953, 0.8094], ["O", 0.6405, 0.6631, 0.5932], ["O", 0.9847, 0.4009, 0.8479], ["Hf", 0.3332, 0.0291, 0.8347], ["O", 0.5122, 0.7748, 0.6627], ["O", 0.4074, 0.1942, 0.8308], ["O", 0.6276, 0.1254, 0.9895], ["O", 0.789, 0.8665, 0.6667], ["O", 0.1094, 0.4342, 0.9191], ["O", 0.2301, 0.6725, 0.4882], ["Hf", 0.8003, 0.5749, 0.6054], ["O", 0.2355, 0.2164, 0.4977], ["Hf", 0.5719, 0.375, 0.6883], ["Hf", 0.3526, 0.8847, 0.9185], ["O", 0.1381, 0.6055, 0.9966], ["O", 0.6718, 0.6811, 0.7332], ["O", 0.7964, 0.2421, 0.9049], ["O", 0.6964, 0.7522, 0.4944], ["O", 0.191, 0.4982, 0.57], ["O", 0.1259, 0.2748, 0.7578], ["O", 0.1884, 0.1074, 0.8047], ["O", 0.2743, 0.0206, 0.5538], ["O", 0.5132, 0.9488, 0.7138], ["O", 0.7827, 0.9978, 0.9483], ["Hf", 0.3353, 0.5283, 0.6613], ["O", 0.3809, 0.8683, 0.4682], ["O", 0.38, 0.827, 0.8537], ["O", 0.6222, 0.3054, 0.84], ["O", 0.0272, 0.7405, 0.9456], ["O", 0.5252, 0.0484, 0.4929], ["O", 0.2069, 0.2091, 0.6859], ["Hf", 0.7111, 0.3008, 0.7829], ["O", 0.4544, 0.6683, 0.5439], ["O", 0.0048, 0.2216, 0.9521], ["O", 0.9246, 0.4463, 0.5938], ["O", 0.293, 0.7275, 0.934], ["O", 0.2892, 0.6703, 0.7001], ["Hf", 0.3573, 0.1941, 0.6356], ["Hf", 0.6749, 0.9777, 0.8112], ["Hf", 0.8697, 0.4317, 0.6863], ["O", 0.3487, 0.1461, 0.7492], ["Hf", 0.9374, 0.7753, 0.6559], ["Hf", 0.5162, 0.1216, 0.7346], ["O", 0.1748, 0.4561, 0.6555]]}, "structure_after_r2scan": {"lattice_angstrom": [[11.229, 0.0, 0.0], [0.0, 11.229, 0.0], [0.0, 0.0, 31.436]], "sites_fractional": [["Ge", 0.9855, 0.977, 0.4437], ["Ge", 0.2723, 0.2686, 0.4483], ["Ge", 0.988, 0.4918, 0.4445], ["Ge", 0.2709, 0.7601, 0.443], ["Ge", 0.4757, 0.9771, 0.4452], ["Ge", 0.7627, 0.2624, 0.4466], ["Ge", 0.4843, 0.4705, 0.4368], ["Ge", 0.7667, 0.7799, 0.4458], ["Ge", 0.3673, 0.1211, 0.4019], ["Ge", 0.3772, 0.6228, 0.3981], ["Ge", 0.8711, 0.1186, 0.4023], ["Ge", 0.8677, 0.6275, 0.4024], ["Si", 0.1321, 0.379, 0.4038], ["Si", 0.1284, 0.8729, 0.4012], ["Si", 0.6275, 0.3648, 0.3978], ["Si", 0.6263, 0.8822, 0.4015], ["Si", 0.2462, 0.9979, 0.357], ["Si", 0.2481, 0.4991, 0.3568], ["Si", 0.7474, 0.0009, 0.3567], ["Si", 0.7481, 0.4981, 0.3573], ["Ge", 0.0022, 0.2522, 0.3596], ["Ge", 0.0008, 0.7493, 0.3578], ["Ge", 0.498, 0.2428, 0.3564], ["Ge", 0.5057, 0.7528, 0.3569], ["Ge", 0.1264, 0.1236, 0.3126], ["Ge", 0.3736, 0.3764, 0.3126], ["Ge", 0.1264, 0.6236, 0.3126], ["Ge", 0.3736, 0.8764, 0.3126], ["Ge", 0.6264, 0.1236, 0.3126], ["Ge", 0.8736, 0.3764, 0.3126], ["Ge", 0.6264, 0.6236, 0.3126], ["Ge", 0.8736, 0.8764, 0.3126], ["Ge", 0.0014, 0.9986, 0.2669], ["Ge", 0.2486, 0.2514, 0.2669], ["Ge", 0.0014, 0.4986, 0.2669], ["Ge", 0.2486, 0.7514, 0.2669], ["Ge", 0.5014, 0.9986, 0.2669], ["Ge", 0.7486, 0.2514, 0.2669], ["Ge", 0.5014, 0.4986, 0.2669], ["Ge", 0.7486, 0.7514, 0.2669], ["Ge", 0.3736, 0.1236, 0.2223], ["Ge", 0.3736, 0.6236, 0.2223], ["Ge", 0.8736, 0.1236, 0.2223], ["Ge", 0.8736, 0.6236, 0.2223], ["Si", 0.1264, 0.3764, 0.2223], ["Si", 0.1264, 0.8764, 0.2223], ["Si", 0.6264, 0.3764, 0.2223], ["Si", 0.6264, 0.8764, 0.2223], ["Si", 0.2486, 0.9986, 0.1786], ["Si", 0.2486, 0.4986, 0.1786], ["Si", 0.7486, 0.9986, 0.1786], ["Si", 0.7486, 0.4986, 0.1786], ["Ge", 0.0014, 0.2514, 0.1786], ["Ge", 0.0014, 0.7514, 0.1786], ["Ge", 0.5014, 0.2514, 0.1786], ["Ge", 0.5014, 0.7514, 0.1786], ["Ge", 0.1264, 0.1236, 0.134], ["Ge", 0.3736, 0.3764, 0.134], ["Ge", 0.1264, 0.6236, 0.134], ["Ge", 0.3736, 0.8764, 0.134], ["Ge", 0.6264, 0.1236, 0.134], ["Ge", 0.8736, 0.3764, 0.134], ["Ge", 0.6264, 0.6236, 0.134], ["Ge", 0.8736, 0.8764, 0.134], ["Ge", 0.9971, 0.9978, 0.0887], ["Ge", 0.2518, 0.2483, 0.0905], ["Ge", 0.996, 0.501, 0.0889], ["Ge", 0.2508, 0.7511, 0.0901], ["Ge", 0.5017, 0.0002, 0.0877], ["Ge", 0.7456, 0.2561, 0.0862], ["Ge", 0.5074, 0.5007, 0.0855], ["Ge", 0.7478, 0.752, 0.0863], ["Ge", 0.3673, 0.1209, 0.0442], ["Ge", 0.3834, 0.6386, 0.0438], ["Ge", 0.8669, 0.1196, 0.0433], ["Ge", 0.8673, 0.6193, 0.041], ["Si", 0.1274, 0.3744, 0.0495], ["Si", 0.1276, 0.8748, 0.047], ["Si", 0.6298, 0.3824, 0.0359], ["Si", 0.6336, 0.887, 0.041], ["Si", 0.241, 0.9938, 0.0026], ["Si", 0.237, 0.5175, 0.0138], ["Si", 0.7225, 0.0331, 0.995], ["Si", 0.7574, 0.5048, 0.9897], ["Ge", 0.0278, 0.2223, 0.0079], ["Ge", 0.0192, 0.7336, 0.0026], ["Ge", 0.5033, 0.2342, 0.999], ["Ge", 0.4802, 0.7983, 0.9975], ["O", 0.2631, 0.523, 0.883], ["Hf", 0.1578, 0.9152, 0.6049], ["O", 0.0179, 0.2749, 0.5412], ["Hf", 0.643, 0.6962, 0.914], ["O", 0.3737, 0.9155, 0.9859], ["O", 0.0446, 0.0454, 0.4881], ["O", 0.885, 0.8694, 0.4641], ["Hf", 0.0977, 0.374, 0.5891], ["Hf", 0.0181, 0.235, 0.8159], ["Hf", 0.2794, 0.3608, 0.9197], ["O", 0.8729, 0.5796, 0.6689], ["O", 0.6362, 0.0713, 0.8697], ["O", 0.3737, 0.7655, 0.755], ["Hf", 0.4355, 0.0091, 0.5501], ["O", 0.8681, 0.7007, 0.6021], ["Hf", 0.927, 0.3435, 0.9096], ["Hf", 0.6185, 0.6182, 0.5255], ["Ti", 0.6618, 0.6413, 0.7946], ["O", 0.1904, 0.9678, 0.8786], ["O", 0.697, 0.3319, 0.7252], ["O", 0.7139, 0.906, 0.7576], ["Hf", 0.8897, 0.9096, 0.7729], ["O", 0.8498, 0.2449, 0.7979], ["O", 0.355, 0.6197, 0.6132], ["Hf", 0.3305, 0.5845, 0.7541], ["Hf", 0.8119, 0.076, 0.8915], ["O", 0.2227, 0.1999, 0.9089], ["O", 0.9177, 0.4964, 0.7495], ["O", 0.9858, 0.8099, 0.8156], ["O", 0.8818, 0.3708, 0.4529], ["Ti", 0.49, 0.7215, 0.6047], ["O", 0.4523, 0.1382, 0.5903], ["O", 0.9666, 0.0375, 0.7437], ["O", 0.4463, 0.5133, 0.7076], ["Hf", 0.9565, 0.798, 0.8806], ["O", 0.4575, 0.9648, 0.7979], ["O", 0.1395, 0.1125, 0.9928], ["O", 0.4107, 0.0284, 0.8874], ["O", 0.2434, 0.4204, 0.7266], ["O", 0.9605, 0.319, 0.6838], ["O", 0.6035, 0.7968, 0.8266], ["O", 0.9858, 0.5101, 0.5], ["Ti", 0.1161, 0.3273, 0.6982], ["Hf", 0.2922, 0.2952, 0.778], ["O", 0.9617, 0.962, 0.9044], ["O", 0.0541, 0.6395, 0.873], ["Hf", 0.5006, 0.4626, 0.8385], ["Hf", 0.1226, 0.1223, 0.5362], ["O", 0.7458, 0.4999, 0.545], ["Hf", 0.1379, 0.0722, 0.7361], ["O", 0.1774, 0.3241, 0.8283], ["O", 0.4913, 0.1805, 0.6807], ["O", 0.5881, 0.579, 0.8746], ["O", 0.5115, 0.7966, 0.9394], ["O", 0.2056, 0.9154, 0.7298], ["Hf", 0.8762, 0.3831, 0.5241], ["O", 0.6751, 0.6045, 0.9658], ["O", 0.2057, 0.2289, 0.5952], ["O", 0.7916, 0.7639, 0.8937], ["O", 0.4713, 0.6254, 0.8021], ["O", 0.4201, 0.3645, 0.8826], ["Hf", 0.1358, 0.4948, 0.8413], ["Hf", 0.624, 0.822, 0.7046], ["Hf", 0.9707, 0.6467, 0.7754], ["O", 0.2955, 0.4665, 0.9705], ["O", 0.6843, 0.4418, 0.6551], ["O", 0.5704, 0.5187, 0.4795], ["O", 0.3473, 0.4534, 0.8016], ["O", 0.4744, 0.2961, 0.7518], ["O", 0.3949, 0.3577, 0.6465], ["O", 0.4446, 0.247, 0.9464], ["O", 0.7562, 0.2593, 0.5025], ["O", 0.1922, 0.7685, 0.5736], ["O", 0.8196, 0.9835, 0.8301], ["O", 0.9843, 0.1708, 0.8748], ["Hf", 0.1002, 0.0808, 0.9215], ["O", 0.0636, 0.8374, 0.6509], ["O", 0.1938, 0.9504, 0.9541], ["Hf", 0.27, 0.6392, 0.5458], ["O", 0.1482, 0.5933, 0.7869], ["O", 0.2929, 0.975, 0.6467], ["O", 0.8156, 0.6554, 0.8074], ["O", 0.647, 0.4751, 0.7962], ["O", 0.4885, 0.8693, 0.5824], ["Hf", 0.1483, 0.6095, 0.9281], ["O", 0.045, 0.0262, 0.5824], ["Hf", 0.4904, 0.1905, 0.8824], ["O", 0.8464, 0.4443, 0.9556], ["Hf", 0.3282, 0.8418, 0.6944], ["O", 0.3798, 0.3778, 0.4624], ["O", 0.9344, 0.7668, 0.7323], ["O", 0.628, 0.1223, 0.7764], ["Ti", 0.4405, 0.7924, 0.8086], ["O", 0.6286, 0.6435, 0.5946], ["O", 0.9746, 0.4017, 0.8481], ["Hf", 0.2985, 0.0254, 0.8314], ["O", 0.4915, 0.7592, 0.664], ["O", 0.3759, 0.1872, 0.8299], ["O", 0.617, 0.1276, 0.9877], ["O", 0.7595, 0.8451, 0.6692], ["O", 0.0981, 0.4262, 0.9211], ["O", 0.2247, 0.674, 0.4862], ["Hf", 0.7878, 0.5474, 0.6082], ["O", 0.2417, 0.2062, 0.497], ["Hf", 0.5388, 0.3638, 0.6901], ["Hf", 0.3273, 0.8827, 0.9165], ["O", 0.1279, 0.6056, 0.9958], ["O", 0.6479, 0.6762, 0.7396], ["O", 0.7814, 0.2444, 0.9032], ["O", 0.6967, 0.7424, 0.4938], ["O", 0.1962, 0.4862, 0.5612], ["O", 0.1055, 0.2605, 0.7551], ["O", 0.139, 0.084, 0.8045], ["O", 0.2627, 0.0031, 0.5526], ["O", 0.4835, 0.9422, 0.7117], ["O", 0.7699, 0.9996, 0.9486], ["Hf", 0.3079, 0.5154, 0.6603], ["O", 0.376, 0.8638, 0.4648], ["O", 0.339, 0.8252, 0.8497], ["O", 0.5895, 0.2988, 0.8414], ["O", 0.0137, 0.7372, 0.945], ["O", 0.5166, 0.0361, 0.4947], ["O", 0.1842, 0.1852, 0.683], ["Hf", 0.6876, 0.2923, 0.7875], ["O", 0.4494, 0.6638, 0.5423], ["O", 0.9881, 0.22, 0.9525], ["O", 0.9214, 0.4306, 0.5904], ["O", 0.2764, 0.7221, 0.9307], ["O", 0.2635, 0.6616, 0.6968], ["Hf", 0.341, 0.1781, 0.6346], ["Hf", 0.6426, 0.9756, 0.8147], ["Hf", 0.8339, 0.4289, 0.7], ["O", 0.3133, 0.1228, 0.7537], ["Hf", 0.9104, 0.7572, 0.659], ["Hf", 0.4827, 0.1076, 0.7383], ["O", 0.1499, 0.432, 0.65]]}, "definitions": "The barrier for holes is the channel's valence edge less the insulator's, and that for electrons is the insulator's conduction edge less the channel's. By our own rule, the glass's valence edge passes over one filled level for every 20 anions, which in oxides usually puts it 0.2 to 0.7 eV under the highest, and with nitrogen can put it further. Its conduction edge passes over up to as many empty levels that are spread over fewer than ten atoms.", "run_times": ["r²SCAN and HSE06 on the channel's crystal in our DFT code (8 atoms): 227 s on 16 vCPUs (AMD EPYC).", "melt, quench and vibrations of the glass with PET-MAD, 6 runs (99 atoms): 1,401 to 1,451 s each on 4 vCPUs (AMD EPYC).", "r²SCAN relaxation of the glass in our DFT code, 6 runs (99 atoms): 182 to 562 s each on 16 vCPUs (AMD EPYC).", "levels of the glass in our DFT code, once with HSE06 and twice with dielectric-dependent PBE0, 6 runs (99 atoms): 435 to 839 s each on 16 vCPUs (AMD EPYC, Intel Xeon).", "melt and quench of the insulator on the channel with PET-MAD, 10 runs (224 atoms): 720 to 3,553 s each on 16 vCPUs (AMD EPYC, Intel Xeon).", "r²SCAN relaxation of the stack in our DFT code, 10 runs (224 atoms): 289 to 1,115 s each on 16 vCPUs (AMD EPYC, Intel Xeon)."]}